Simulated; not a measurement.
{"step": "Si2Cl6* → SiCl2SiCl3* + Cl*", "covered_by": "Si*, 18 in the cell, or 15.6 a nm²", "face": "NiSi₂(111)", "about": "Part of a network of reactions for the thermal atomic layer deposition of NiSi2 on itself. The slab was cut from the crystal at rev-vdW-DF2's lattice (a = 5.437 Å), and is 10.9 Å thick, with its lowest 50% of atoms held and Si outermost. In rev-vdW-DF2 it had the lowest surface energy of 18 endings of 9 low-index faces that aren't polar, each in its smallest cell, at chemical potentials midway between those of the film's equilibria with its two neighbouring solids. In rev-vdW-DF2's tests of this slab with Cl, CO and an adatom, a finer k-mesh than the energies' moved an energy of adsorption by up to 0.02 eV (2.5%), a wider cell (where the site was the same) by 0.009 eV (1.1%), and more held layers by 0.01 eV (1.2%), where the percentages are of those energies' mean size.", "method": "Plane-wave PAW DFT in our DFT code. rev-vdW-DF2 made the structures and vibrations, from starts that learned potentials proposed, and r²SCAN+rVV10, optB88-vdW and RPBE are single points on those structures. optB88-vdW is close kin to rev-vdW-DF2, so their agreement shows little. RPBE has no dispersion, so it binds large fragments too weakly, to the slab and to each other. A star marks what is adsorbed. Energies are electronic, with no zero-point energy unless they say so. PET-MAD ran with D3 dispersion. The slab is Ni36Si72, with its lowest 54 atoms held, in a cell of 1.15 nm² by 32.5 Å, with a dipole correction. Its k-mesh is 2×2 shifted for structures and 3×3 shifted for energies, which are extrapolated from a Gaussian smearing of 0.2 eV. Each energy had a search for lower electronic states. rev-vdW-DF2's also tested for a magnet, and the other methods have spin only where it found one. In a bond or a structure the slab's atoms are marked (s) and the layer's (l), and z is from the slab's highest atom under the layer alone. Atoms count as bonded within 1.22 times the sum of their covalent radii plus 0.1 Å, and hollows of different stacking aren't told apart. Wavenumbers are with the slab held still, so by the reduced mass the stretch of a bond to one of its atoms is too low, by up to about half where that atom is much the lighter. The layer is held still too, so the stretch of a heavy atom's bond to one of its light atoms can be several times too low. The layer serves as the surface. Its atoms stay near their places in the lowest arrangement found in which all touch the slab, and none of the slab's moves by over about 1.8 Å. Each energy is taken against that layer alone. Whatever the equation names is added to the whole layer. Whether such a layer would form, or last at a process's temperature, isn't tested here. Each reactant and product is at its lowest found, in a cell of its own with the whole layer. But Si2Cl6* was sought by landing the free molecule, so a lower form may lie behind a barrier. A path may pass through such a form, and the values still count from the given one.", "the_layer_alone_in_rev-vdW-DF2": {"copies_by_their_bonds": {"Si to 1 Ni and 3 Si": 9, "Si to 1 Si": 9}, "contacts_of_bonding_length_between_copies": {"Si–Si": 27}}, "search": "The learned potential PET-MAD began 18 scans and 40 guesses with the bonds half made, and refined the lowest. DFT tried 3 of its lowest paths, and a lower one may exist. Moves between sites are taken to be faster than the step.", "known_errors": ["Against 15 barriers of small molecules on Ru, Rh, Ir and NiAl, derived from measurements (three are those of functionals that match molecular beams, one of them RPBE), the mean absolute error was 0.41 eV (46% of the mean size) in rev-vdW-DF2, 0.50 (55%) in r²SCAN+rVV10, 0.35 (39%) in optB88-vdW and 0.16 (18%) in RPBE. On average rev-vdW-DF2 put the 7 from the gas 0.56 eV (77%) too low, the 5 splittings on the surface 0.29 eV (31%) too low and the 3 recombinations 0.28 eV (22%) too high. In rev-vdW-DF2, 29 differences between them of over 0.2 eV (0.87 on average) were 58% off, and 86% had the right sign. So rev-vdW-DF2 missed our pass mark (0.2 eV and 25%, with differences under 50% off and 85% right in sign). RPBE met it. Trends between faces are barely tested. No measured case had a halogen, a precursor or a large ligand, or was on Mo or a silicide.", "That check is of clean faces. Among spectators only two values were checked, water's binding among O on Ru and CO's barrier to burning among O on Rh (with 0.44 of a layer, against the measured 0.5), and the mean absolute error was 0.18 eV (20% of the mean size) in rev-vdW-DF2, 0.33 (37%) in r²SCAN+rVV10, 0.18 (21%) in optB88-vdW and 0.27 (30%) in RPBE. These are too few for a pass.", "A lower arrangement may exist. A fragment that is no step's reactant has seldom had such a start.", "Of 161 random states and tops on covered faces, a search twice as long from another seed found one lower by over 0.1 eV for 29 (18%), by 1.12 eV at most, and only a higher one for 25. It found one for 1 of the 2 that had none.", "In 14 random cases with no spin in the narrower cells, VASP's r²SCAN+rVV10 gave the saddles' heights over their two ends within 0.008 eV of this program's on average (1.0% of their mean size), and 0.04 eV at worst."], "outcome": "The top is a saddle that was converged on DFT's forces, with a negative curvature along its mode. DFT relaxations from its two sides gave the structures before and after it. Those could stop at 0.05 eV/Å, so either may be a shelf and no true minimum.", "top_above_the_reactants_eV": {"covered": {"r²SCAN+rVV10": 0.64, "optB88-vdW": 0.6, "RPBE": 1.08}, "clean": {"r²SCAN+rVV10": 0.8, "optB88-vdW": 0.64, "RPBE": 1.09}}, "top_above_the_free_molecule_eV": {"covered": {"r²SCAN+rVV10": 0.17, "optB88-vdW": 0.0, "RPBE": 1.51, "signs": "too near zero to tell"}, "clean": {"r²SCAN+rVV10": 0.29, "optB88-vdW": -0.01, "RPBE": 1.47}}, "rise_of_the_top_from_the_clean_face_eV": {"r²SCAN+rVV10": -0.11, "optB88-vdW": 0.01, "RPBE": 0.04, "signs": "differ, but only by RPBE's"}, "rates": {"about": "By transition-state theory, at kT/h over the highest in free energy of the top and the two sides, with no tunnelling, diffusion or count of equivalent paths. Where two fragments meet, a constant is per site, and is to be multiplied by both coverages. The adsorbate's atoms vibrate harmonically on a rigid slab, with imaginary modes and those under 50 cm⁻¹ raised to that, which understates the entropy of what is loosely bound. They leave out the layer's own vibrations and the entropy of its arrangements. The products apart have no energy here, so no rise to them is counted.", "°C": [200, 300, 400], "forward": {"rev-vdW-DF2_zero_point_change_to_the_top_eV": -0.03, "rev-vdW-DF2_prefactor_over_the_top_at_300_°C_per_s": "1.7e+12", "log10_rate_constant_per_s": {"rev-vdW-DF2": [6.5, 7.5, 8.2], "r²SCAN+rVV10": [5.7, 6.9, 7.7], "optB88-vdW": [6.1, 7.2, 8.0], "RPBE": [1.0, 3.0, 4.4], "range": [5.5, 4.5, 3.8], "range_without_RPBE": [0.8, 0.6, 0.5]}}, "from_the_gas": {"about": "Of an ideal gas that is trapped at every collision, and then either leaves or takes this step, on 15 sites a nm².", "collisions_per_site_and_s_at_10_Pa": [4900.0, 4500.0, 4100.0], "log10_chance_per_collision": {"rev-vdW-DF2": [-6.4, -6.0, -5.7], "r²SCAN+rVV10": [-7.0, -6.5, -6.1], "optB88-vdW": [-5.1, -5.0, -4.8], "RPBE": [-21.2, -18.2, -16.1], "range": [16.1, 13.2, 11.3], "range_without_RPBE": [1.9, 1.5, 1.3]}}}, "in_rev-vdW-DF2": {"apart": {"Si2Cl6*": "no bond to the slab", "Cl*": "Cl to 1 Si"}, "along_the_path": {"before": {"eV_against_the_top_on_the_structures_mesh": -0.56, "parting_Si5–Cl8_Å": 2.05, "bonded": "no bond to the slab"}, "top": {"eV_against_the_top_on_the_structures_mesh": 0.0, "parting_Si5–Cl8_Å": 2.17, "bonded": "Si to 1 Si"}, "after": {"eV_against_the_top_on_the_structures_mesh": -1.11, "parting_Si5–Cl8_Å": 4.32, "bonded": "Si to 1 Si; Cl to 1 Si"}}, "at_the_top": {"bonds_to_the_slab_Å": {"Si5–Si(l)": [2.68]}, "own_bonds_Å": {"Cl1–Si2": 2.04, "Si2–Cl3": 2.07, "Si2–Cl4": 2.07, "Si2–Si5": 2.37, "Si5–Cl6": 2.12, "Si5–Cl7": 2.16, "Si5–Cl8": 2.17}, "bader_charge_e": -0.43, "bader_charges_e": {"Cl1": -0.71, "Si2": 2.03, "Cl3": -0.73, "Cl4": -0.74, "Si5": 1.84, "Cl6": -0.71, "Cl7": -0.71, "Cl8": -0.7}, "work_function_eV": {"the_layer_alone": 4.77, "with_it": 5.4}, "wavenumbers_cm-1": "50i 19 27 32 35 49 61 76 87 107 123 125 158 177 181 219 224 275 372 433 439 526 530 572", "structure_Å": "Cl1 0.00 0.00 8.27; Si2 0.25 0.05 6.24; Cl3 1.00 -1.79 5.65; Cl4 -1.64 0.25 5.41; Si5 1.72 1.76 5.49; Cl6 2.48 2.39 7.36; Cl7 0.74 3.65 5.12; Cl8 3.59 0.80 4.94; Si(l) 1.27 1.56 2.85"}}, "notes": ["Si2Cl6* is taken as it lands from the gas, with no full bond from its Si to the slab. A form with one may be much lower, and may be the one in which it lands on another face.", "The two faces' tops are bound in unlike ways, so their difference includes a change of path.", "In RPBE the reactant lies above the free molecule at this structure, so barriers and rates from that state mean little there."], "run_times": ["a search for a fragment's layers with the learned potential PET-MAD (129 atoms): 3,088 s on 16 vCPUs (AMD EPYC).", "anneals by molecular dynamics, and relaxations with a learned potential, and not DFT (126 atoms): 99 s on one shared H100.", "relaxations with a learned potential, and not DFT (126 atoms): 1 s on one shared H100.", "rev-vdW-DF2 relaxation of a slab in our DFT code, 2 runs (126 atoms): 89 to 157 s each on 16 vCPUs (AMD EPYC, Intel Xeon).", "rev-vdW-DF2 single point on a slab in our DFT code, with a search for lower electronic states, 4 runs (126 to 134 atoms): 61 to 640 s each on 16 vCPUs (AMD EPYC, Intel Xeon).", "a search for a fragment's poses with the learned potential PET-MAD (134 atoms): 942 s on 16 vCPUs (Intel Xeon).", "a search for a step's saddles with the learned potential PET-MAD (134 atoms): 3,593 s on 16 vCPUs (Intel Xeon).", "rev-vdW-DF2 search for a saddle and its ends in our DFT code, with the learned potential PET-MAD choosing the steps (134 atoms): 1,099 s on 16 vCPUs (AMD EPYC).", "r²SCAN+rVV10 single point on a slab in our DFT code, with a search for lower electronic states, 2 runs (126 to 134 atoms): 257 to 271 s each on 16 vCPUs (AMD EPYC).", "optB88-vdW single point on a slab in our DFT code, with a search for lower electronic states, 2 runs (126 to 134 atoms): 178 to 266 s each on 16 vCPUs (Intel Xeon).", "RPBE single point on a slab in our DFT code, with a search for lower electronic states, 2 runs (126 to 134 atoms): 45 to 50 s each on 16 vCPUs (AMD EPYC).", "rev-vdW-DF2 force constants of an adsorbate by finite differences in our DFT code, 2 runs (134 atoms): 441 to 704 s each on 16 vCPUs (AMD EPYC, Intel Xeon)."]}